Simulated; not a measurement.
{"formula": "C9H7ClF3NO4S", "space_group": "P-1", "property": "spin–orbit splittings at the band edges", "method": {"name": "r²SCAN with spin–orbit coupling", "program": "dft", "known_error": "In our tests on 11 semiconductors with no atom heavier than tellurium, r²SCAN's split-off energies were typically 5% under the measured ones (in Carrier and Wei, arXiv:cond-mat/0403409), while its gaps are usually too narrow, and its spin splittings have had only one test against measurement (Sakano et al., arXiv:1205.3005)."}, "notes": ["The bands, and so the gap, were made self-consistent with spin–orbit coupling, with no atom moved.", "The crystal has an inversion, which with time reversal keeps every level twofold, so no band's spins are split.", "Coordinates of k are in the reciprocal axes of the conventional cell.", "The remaining notes are on the crystal's structure and ground state.", "In a crystal of molecules, the gap in r²SCAN+rVV10 was typically 35 to 45% narrower than by G₀W₀ in our tests."], "structure": {"cell": {"a": 5.028, "b": 9.724, "c": 11.625, "alpha": 83.69, "beta": 86.84, "gamma": 84.62}, "sites": [["C", "2i", 0.0044, 0.3647, 0.3335], ["C", "2i", 0.023, 0.461, 0.2264], ["C", "2i", 0.029, 0.8152, 0.4631], ["C", "2i", 0.1458, 0.2884, 0.5262], ["C", "2i", 0.1649, 0.3775, 0.4255], ["C", "2i", 0.1766, 0.7392, 0.6553], ["C", "2i", 0.1895, 0.8287, 0.5534], ["C", "2i", 0.2692, 0.9729, 0.8654], ["C", "2i", 0.2541, 0.6344, 0.12], ["H", "2i", 0.0459, 0.8839, 0.3839], ["H", "2i", 0.0911, 0.716, 0.1249], ["H", "2i", 0.3015, 0.458, 0.4172], ["H", "2i", 0.2414, 0.5839, 0.0416], ["H", "2i", 0.3288, 0.9077, 0.543], ["H", "2i", 0.3215, 0.6602, 0.8113], ["H", "2i", 0.4472, 0.6747, 0.1235], ["O", "2i", 0.1375, 0.5263, 0.8506], ["O", "2i", 0.2338, 0.5343, 0.2208], ["O", "2i", 0.3024, 0.2003, 0.1351], ["O", "2i", 0.408, 0.0484, 0.3186], ["N", "2i", 0.3423, 0.7428, 0.748], ["S", "2i", 0.5128, 0.8632, 0.7815], ["Cl", "2i", 0.3376, 0.3091, 0.6418], ["F", "2i", 0.0622, 0.0229, 0.8018], ["F", "2i", 0.1811, 0.8969, 0.9595], ["F", "2i", 0.3878, 0.0787, 0.8968]], "relaxed_in": "r²SCAN+rVV10", "starting_structure": "a measured one from the Crystallography Open Database"}, "values": {"r²SCAN_gap_without_the_coupling_eV": 3.12, "r²SCAN_gap_with_the_coupling_eV": 3.12, "valence_top_at": "zone-boundary point k = (0.5, 0.5, 0.5)", "conduction_bottom_at": "zone-boundary point k = (0.5, 0.5, 0.5)", "valence_spin_splitting_meV": 0, "valence_spin_splitting_coefficient_α_eV_Å": 0, "conduction_spin_splitting_meV": 0, "conduction_spin_splitting_coefficient_α_eV_Å": 0}, "ground_state": {"method": "r²SCAN+rVV10", "program": "dft", "energy_above_hull_meV_per_atom": 292, "magnetic_order": "none"}, "notes_on_the_results": {"notes": ["Without the coupling, neither edge is a threefold level that lies clear of the other bands, so no split-off energy is given.", "The remaining notes are on the crystal's structure and ground state.", "Its volume ends 9% smaller than in the measured structure from which it began. The calculation leaves out thermal and zero-point expansion."]}, "run_times": {"this_property": ["r²SCAN single point, 2 runs (52 atoms): 9 s (16 k-points) and 24 s (80 k-points) on 16 vCPUs (Intel Xeon).", "r²SCAN single point with band energies, 2 runs (52 atoms, 16 k-points): 13 s (bands at 7 k-points) and 32 s (bands at 81 k-points) on 16 vCPUs (Intel Xeon).", "r²SCAN+SOC single point with band energies (52 atoms, 16 k-points, with a search for the band edges over many further k-points): 36 s on 16 vCPUs (Intel Xeon).", "Together these used 30 vCPU-minutes."]}}